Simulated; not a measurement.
{"formula": "Li2SrZnF6", "space_group": "R3", "property": "relaxed structure and formation energy", "method": {"name": "r²SCAN", "program": "dft", "known_error": "On oxides and halides in our tests, it missed measured formation enthalpies by 0.07 eV per atom and volumes by 1% on average. Its competing phases and elements may have used any of our builds. Put on one zero, their energies agreed within 0.13 meV per atom in nine of ten, but about one magnetic run in fifty ended in another state."}, "notes": ["A learned potential took the relaxation's first steps, and DFT finished it. No distortion of lower symmetry was looked for, except any that an order of spins or orbitals brings, so the crystal may be unstable against one.", "The hull is built from a list of measured and predicted phases of these elements, in the same method. Most of those were relaxed by a learned potential and then loosely by DFT, which in a few left the potential's cell as it was.", "A label such as Li1 counts that element's sites, in the structure's order.", "The formation energy is relative to bcc Li, fcc Sr (ferromagnetic in r²SCAN, unlike the real metal; the moments lower that metal by about 8 meV per Sr atom), hcp Zn and F₂ molecules.", "Our list of phases has no other structure of this formula, so none was compared.", "The gap of a halide in r²SCAN is typically 25 to 35% too narrow, by our tests."], "structure": {"cell": {"a": 5.29, "c": 13.997}, "sites": [["Li", "3a", 0, 0, 0], ["Li", "3a", 0, 0, 0.4933], ["Sr", "3a", 0, 0, 0.2269], ["Zn", "3a", 0, 0, 0.7018], ["F", "9b", 0.0011, 0.3525, 0.7582], ["F", "9b", 0.0152, 0.5717, 0.2645]], "relaxed_in": "r²SCAN", "before_relaxation": {"source": "a calculated one from the Alexandria database", "space_group": "R3", "cell": {"a": 5.403, "c": 14.427}, "sites": [["Li", "3a", 0, 0, 0], ["Li", "3a", 0, 0, 0.4938], ["Sr", "3a", 0, 0, 0.2221], ["Zn", "3a", 0, 0, 0.702], ["F", "9b", 0.0039, 0.3492, 0.7608], ["F", "9b", 0.0175, 0.5849, 0.2674]]}}, "values": {"formation_energy_eV_per_atom": -3.256, "energy_above_hull_meV_per_atom": 61, "cohesive_energy_eV_per_atom": 4.43, "band_gap_eV": 6.2, "gap_is_direct": false, "least_direct_gap_eV": 6.25, "density_g_per_cm3": 4.13, "volume_Å3_per_atom": 11.31, "magnetic_order": "none", "dimensions_of_bonding": 3, "is_polar": true, "nearest_neighbours_Å": {"Li–F": 1.89, "Zn–F": 2.02, "Sr–F": 2.37}, "neighbours": {"Li1": "6 F (3 at 1.89 and 3 at 2.14 Å) [LiF₆ octahedron, uneven bonds, angles 79 to 97°]", "Li2": "6 F (3 at 1.97 and 3 at 2.09 Å) [LiF₆ octahedron, angles 76 to 100°]", "Sr": "6 F (3 at 2.37 and 3 at 2.55 Å) [3 more F at 3.03 Å]", "Zn": "6 F (3 at 2.02 and 3 at 2.09 Å) [ZnF₆ octahedron, angles 77 to 106°]", "F1": "2 Li at 1.97 and 2.14 Å, 1 Zn at 2.02 Å and 1 Sr at 2.55 Å", "F2": "2 Li at 1.89 and 2.09 Å, 1 Zn at 2.09 Å and 1 Sr at 2.37 Å"}, "shortest_distances_of_other_pairs_Å": {"Li–Zn": 2.92, "Li–Sr": 3.18, "Sr–Zn": 3.64, "Li–Li": 3.79}, "lowest_mixture_of_other_formulas": [{"formula": "LiF", "space_group": "Fm-3m", "share_of_atoms": 0.4, "formation_energy_eV_per_atom": -3.171, "structure_is_from": "the Materials Project"}, {"formula": "SrF2", "space_group": "Fm-3m", "share_of_atoms": 0.3, "formation_energy_eV_per_atom": -4.24, "structure_is_from": "the Materials Project"}, {"formula": "ZnF2", "space_group": "P4_2/mnm", "share_of_atoms": 0.3, "formation_energy_eV_per_atom": -2.591, "structure_is_from": "the Materials Project"}], "energy_above_that_mixture_meV_per_atom": 61}, "notes_on_the_results": {"notes": ["Through its 6 F, Li1 shares a face with 1 Sr, edges with 3 Zn, and corners with 6 Li (Li–F–Li 134 to 156°) and 3 Sr. Through its 6 F, Li2 shares a face with 1 Zn, edges with 3 Sr, and corners with 6 Li (Li–F–Li 134 to 156°) and 3 Zn. Through its 6 F, Sr shares a face with 1 Li, edges with 3 Li, and corners with 3 Li and 6 Zn. Through its 6 F, Zn shares a face with 1 Li, edges with 3 Li, and corners with 3 Li and 6 Sr.", "No moments survive from a start with parallel spins.", "The band gap is indirect, from a point near k = (0, 0, 0.61) to Γ. At their nearest, the two edges' k-points lie 0.27 Å⁻¹ apart. The least direct gap lies at Γ. Here k is in the reciprocal axes of the conventional cell."]}, "run_times": {"relaxation_and_ground_state": ["The learned potential PET-MAD, first guess at the structure, which DFT may not use (10 atoms): 9 s on 4 vCPUs (AMD EPYC).", "r²SCAN single point, 2 runs (10 atoms): 12 s (98 k-points, spin-polarised) and 18 s (7×7×7 k-mesh) on 4 vCPUs (Intel Xeon).", "r²SCAN relaxation (10 atoms, 98 k-points, 5 steps): 15 s on 4 vCPUs (Intel Xeon).", "r²SCAN single point with band energies, 3 runs (10 atoms, 98 k-points): from 9 s (bands at 7 k-points) to 25 s (bands at 91 k-points) on 4 vCPUs (Intel Xeon), summing to 46 s.", "Together these used 6.7 vCPU-minutes."]}}